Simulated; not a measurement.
{"formula": "C4H8CaO10P2", "space_group": "P2/c", "property": "electric field gradients and quadrupole couplings", "method": {"name": "r²SCAN+rVV10", "program": "dft", "known_error": "In our tests on 74 crystals, 83 quadrupole couplings of various elements lay typically 10% from the measured ones, and within 25% four times in five, though small ones can be far off."}, "notes": ["The gradients are for atoms at rest. Vzz is the tensor's principal value of largest size. A coupling is the size of eQVzz/h, for the isotope's tabulated quadrupole moment Q (Stone, IAEA, INDC(NDS)-0833, 2021). A site's number counts its element's sites in the structure's order.", "Our tests had no ²H. Where water or a CH₃, NH₃ or NH₄ group turns, a measured coupling is an average, and can be far smaller.", "The remaining notes are on the crystal's structure and ground state.", "The gap in r²SCAN+rVV10 is typically 20 to 30% too narrow, by our tests."], "caution": "Some of these results are doubtful; see the notes after them.", "values": {"sites": {"Ca": {"Vzz_1e21_V_per_m2": -2.79, "asymmetry": 0.51, "isotope": "43Ca", "quadrupole_coupling_size_MHz": 2.75, "highest_NQR_line_MHz": 0.573}, "H1": {"Vzz_1e21_V_per_m2": 2.64, "asymmetry": 0.12, "isotope": "2H", "quadrupole_coupling_size_MHz": 0.182, "highest_NQR_line_MHz": 0.142}, "H2": {"Vzz_1e21_V_per_m2": 2.72, "asymmetry": 0.03, "isotope": "2H", "quadrupole_coupling_size_MHz": 0.188, "highest_NQR_line_MHz": 0.142}, "H3": {"Vzz_1e21_V_per_m2": 2.71, "asymmetry": 0.03, "isotope": "2H", "quadrupole_coupling_size_MHz": 0.187, "highest_NQR_line_MHz": 0.142}, "H4": {"Vzz_1e21_V_per_m2": 2.44, "asymmetry": 0.14, "isotope": "2H", "quadrupole_coupling_size_MHz": 0.168, "highest_NQR_line_MHz": 0.132}, "C1": {"Vzz_1e21_V_per_m2": 0.94, "asymmetry": 0.95}, "C2": {"Vzz_1e21_V_per_m2": 3.83, "asymmetry": 0.7}, "P": {"Vzz_1e21_V_per_m2": 4.04, "asymmetry": 0.12}, "O1": {"Vzz_1e21_V_per_m2": 7.38, "asymmetry": 0.18, "Vzz_axis": "towards a neighbouring P", "isotope": "17O", "quadrupole_coupling_size_MHz": 4.57, "highest_NQR_line_MHz": 1.36}, "O2": {"Vzz_1e21_V_per_m2": 7.7, "asymmetry": 0.47, "Vzz_axis": "towards a neighbouring P", "isotope": "17O", "quadrupole_coupling_size_MHz": 4.77, "highest_NQR_line_MHz": 1.38}, "O3": {"Vzz_1e21_V_per_m2": 12.0, "asymmetry": 0.63, "Vzz_axis": "along c", "isotope": "17O", "quadrupole_coupling_size_MHz": 7.4, "highest_NQR_line_MHz": 2.08}, "O4": {"Vzz_1e21_V_per_m2": -13.3, "asymmetry": 0.32, "Vzz_axis": "at 87° to its shortest bond (to C)", "isotope": "17O", "quadrupole_coupling_size_MHz": 8.23, "highest_NQR_line_MHz": 2.42}, "O5": {"Vzz_1e21_V_per_m2": 12.3, "asymmetry": 0.07, "Vzz_axis": "at 45° to the line to its nearest atom, an H", "isotope": "17O", "quadrupole_coupling_size_MHz": 7.63, "highest_NQR_line_MHz": 2.29}}}, "structure": {"cell": {"a": 12.824, "b": 5.45, "c": 7.294, "beta": 105.81}, "sites": [["Ca", "2e", 0, 0.1223, 0.25], ["H", "4g", 0.1575, 0.2887, 0.0309], ["H", "4g", 0.2815, 0.3212, 0.5281], ["H", "4g", 0.2926, 0.0549, 0.6711], ["H", "4g", 0.4979, 0.2876, 0.0309], ["C", "4g", 0.285, 0.2542, 0.6706], ["C", "4g", 0.3793, 0.3657, 0.8145], ["P", "4g", 0.1575, 0.3256, 0.7195], ["O", "4g", 0.068, 0.1883, 0.5797], ["O", "4g", 0.1401, 0.3996, 0.2251], ["O", "4g", 0.1702, 0.1991, 0.9187], ["O", "4g", 0.3984, 0.4128, 0.3186], ["O", "4g", 0.4365, 0.2056, 0.9339]], "relaxed_in": "r²SCAN+rVV10", "starting_structure": "a measured one from the Crystallography Open Database"}, "ground_state": {"method": "r²SCAN+rVV10", "program": "dft", "energy_above_hull_meV_per_atom": 122, "magnetic_order": "none"}, "notes_on_the_results": {"notes": ["By Löwdin's projections, O3's p orbital along the axis of Vzz holds 1.46 electrons, and the two across it 1.81 each on average; O4's p orbital along the axis of Vzz holds 1.81 electrons, and the two across it 1.49 each on average; O5's p orbital along the axis of Vzz holds 1.36 electrons, and the two across it 1.72 each on average. These counts move charge from anions to cations, so they compare only between sites with like neighbours, and to about 0.03 electron. In our tests such counts followed large changes of a gradient, but not always those of about 10%.", "Where the asymmetry is near 1, Vzz's sign and axis say little."]}, "run_times": {"this_property": ["r²SCAN+rVV10 single point with electric field gradients (50 atoms, 80 k-points): 15 s on 16 vCPUs (AMD EPYC).", "r²SCAN+rVV10 single point (50 atoms, 80 k-points): 28 s on 16 vCPUs (AMD EPYC).", "Together these used 11 vCPU-minutes."]}}